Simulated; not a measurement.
{"formula": "VMo2O6", "space_group": "P4_2/mnm", "property": "magnetic ground state among collinear orders", "method": {"name": "r²SCAN+U (U = 1 eV on V and 2.7 eV on Mo)", "program": "dft", "known_error": "On oxides and halides with a U in our tests, it told rightly whether a magnet has a net moment or is an antiferromagnet in 158 of 184, missed measured ordered moments by 0.3 μB on average, and gave an order to 10 of 11 that really have none. Its competing phases and elements may have used any of our builds. Put on one zero, their energies agreed within 0.13 meV per atom in nine of ten, but about one magnetic run in fifty ended in another state."}, "notes": ["The moments are spins alone, and a site's is that within a sphere whose radius is about 0.4 of its atom's shortest bond. That holds only a third to three quarters of a 4d or 5d ion's spin.", "A label such as O1 counts that element's sites, in the structure's order.", "The polarisation is averaged over about 0.1 eV.", "A U can give moments to a compound with one d electron that really has none, as it does the metal SrVO₃, and VO₂, whose ions really pair."], "caution": "Some of these results are doubtful; see the notes after them.", "structure": {"cell": {"a": 4.587, "c": 9.382}, "sites": [["V", "2a", 0, 0, 0], ["Mo", "4e", 0, 0, 0.333], ["O", "4f", 0.2933, 0.2933, 0], ["O", "8j", 0.3047, 0.3047, 0.3365]], "relaxed_in": "r²SCAN+U (U = 1 eV on V and 2.7 eV on Mo)", "starting_structure": "a calculated one from the Alexandria database"}, "values": {"magnetic_order": "ferromagnetic", "kind_of_order_is_decided_in_this_method": true, "net_moment_μB_per_formula_unit": 5.0, "magnetisation_T": 0.59, "site_moments_μB": {"V": 1.14, "Mo": 1.14, "O1": -0.08, "O2": -0.06}, "spin_polarisation_at_fermi_level_percent": 100, "whole_band_gap_of_the_insulating_spin_eV": 3.48, "list_of_orders": [{"order": "parallel spins", "energy_meV_per_magnetic_atom": 0}, {"order": "spins opposed in none of the Mo–V pairs at 3.12 Å, none of the Mo–Mo pairs at 3.13 Å, 1/4 at 3.60 Å, 1/4 of the Mo–V pairs at 3.60 Å and 1/4 of the V–V pairs at 5.70 Å", "energy_meV_per_magnetic_atom": 36}, {"order": "spins opposed in half of the Mo–V pairs at 3.12 Å, all of the Mo–Mo pairs at 3.13 Å, none at 3.60 Å, half of the Mo–V pairs at 3.60 Å and all of the V–V pairs at 5.70 Å (0.9 μB on V)", "energy_meV_per_magnetic_atom": 40}, {"order": "spins opposed in all of the Mo–V pairs at 3.12 Å, all of the Mo–Mo pairs at 3.13 Å, half at 3.60 Å, half of the Mo–V pairs at 3.60 Å and half of the V–V pairs at 5.70 Å (0.9 μB on V)", "energy_meV_per_magnetic_atom": 63}, {"order": "Mo opposed to V (spins opposed in all of the Mo–V pairs at 3.12 Å, none of the Mo–Mo pairs at 3.13 Å, none at 3.60 Å, all of the Mo–V pairs at 3.60 Å and none of the V–V pairs at 5.70 Å) (0.6 μB on V)", "energy_meV_per_magnetic_atom": 79}]}, "ground_state": {"method": "r²SCAN+U", "program": "dft", "energy_above_hull_meV_per_atom": 14}, "notes_on_the_results": {"notes": ["By their coarse meshes of k-points, the list's energies can be several meV off.", "This is the lowest state found from 17 collinear starts. The list's distances and energies, per V or Mo atom, are from rougher runs with fewer k-points, on the structure relaxed from parallel spins. With the two compared states relaxed and with the full k-points, the best other state (spins opposed in half of the Mo–V pairs at 3.12 Å, all of Mo–Mo at 3.13 Å, none at 3.60 Å, half of Mo–V at 3.60 Å and all of V–V at 5.70 Å) lies 17.0 meV per V or Mo atom higher. The gap depends on the magnetic order: on the k-points of the final runs in r²SCAN+U, an order with opposed spins at +17.0 meV per V or Mo atom has a gap of about 0.4 eV, where the given order has none. The list leaves out further states, from +40 up.", "The best other state, which lay at +40 meV per V or Mo atom in the rougher runs, has relaxed into a structure that differs from the ground state's by a strain of up to 1.5% and shifts of up to 0.06 Å. A start with parallel spins that is relaxed from there reaches no clearly lower form.", "The electrons with a U may settle in several states, and this is the lowest that a search found in this cell.", "It is a half-metal, with its gap in the minority spin.", "A U works against bonds between atoms of Mo or W, and favours moments in their place. In our tests the U stretched the Mo–Mo pairs of four halides 0.6 to 0.7 Å beyond their measured lengths, which r²SCAN alone missed by 0.2 to 0.3. It stretched two other crystals' by 0.2, and left several as they were. In this crystal, atoms of Mo or W have moments, and their polyhedra share edges or faces. Not all such neighbours really bond. But if these do, their moments, their couplings and the gap may be false, and a form with shorter bonds may be more stable. An oxide may also seem much more stable than it is: of 36 with such moments, the U lowered the energy above the hull in 28, and by over 100 meV per atom in 11.", "The crystal comes out as a metal with its U, which suits insulators: a U favours moments, and an order of charges or orbitals that would open a gap can be missed."]}}